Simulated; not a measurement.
{"formula": "RbAgMnCl4", "space_group": "P2_1/m", "property": "Bader charges", "method": {"name": "r²SCAN+U+rVV10 (U = 1.7 eV on Mn), with Bader's analysis of the density", "program": "our DFT code", "known_error": "In our tests on over 100 crystals, our DFT code's and VASP's mean charges of an element differed by 0.01 e in the median, and by about 0.3 e at most, in perchlorates, where our DFT code's match a calculation with all the electrons."}, "notes": ["Sites are numbered by element in the order of the structure's list, and are given only where an element's atoms differ by 0.05 e or more.", "A Bader charge is not an oxidation state: in a salt it's usually smaller, and in an alloy it also counts how the atoms share the space.", "Our own script averages the atoms' charges, and gives any maximum of the density on a bond between two like atoms of a non-metal or metalloid to those atoms.", "The remaining notes are on the crystal's structure and ground state.", "In our tests on five chlorides and bromides, the gap in r²SCAN with a U was up to 1.5 eV too narrow.", "r²SCAN+U+rVV10 can choose the wrong magnetic order, or give one to a crystal that really has none."], "structure": {"cell": {"a": 6.255, "b": 6.993, "c": 8.875, "beta": 105.9}, "sites": [["Rb", "2e", 0.2614, 0.25, 0.442], ["Ag", "2e", 0.3279, 0.25, 0.9744], ["Mn", "2e", 0.729, 0.25, 0.829], ["Cl", "2e", 0.8486, 0.25, 0.6009], ["Cl", "2e", 0.9837, 0.25, 0.077], ["Cl", "4f", 0.4565, -0.0007, 0.7852]], "relaxed_in": "r²SCAN+U+rVV10 (U = 1.7 eV on Mn)", "starting_structure": "a calculated one from the Alexandria database"}, "values": {"mean_charges_e": {"Rb": 0.88, "Ag": 0.59, "Mn": 1.38, "Cl": -0.71}, "charges_of_unlike_sites_e": {"Cl1": -0.77, "Cl2": -0.7, "Cl3": -0.69}, "mean_basin_volumes_Å3": {"Rb": 28.0, "Ag": 20.6, "Mn": 13.1, "Cl": 31.2}}, "ground_state": {"method": "r²SCAN+U+rVV10", "program": "our DFT code", "energy_above_hull_meV_per_atom": 73, "magnetic_order": "antiferromagnetic"}, "run_times": {"this_property": ["Our DFT code, r²SCAN+U+rVV10 single point with Bader charges (14 atoms, 120 k-points, spin-polarised): 48 s on 16 vCPUs (AMD EPYC)."]}}